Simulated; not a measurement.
{"material": "Ba₀.₅Ca₀.₅Zr₀.₅Ge₀.₅O₃/KSbO₃ on SrTiO₃(001)", "family": "junctions of perovskite oxides", "design": {"substrate": "SrTiO3", "face": "001", "first": "Ba0.5Ca0.5Zr0.5Ge0.5O3", "second": "KSbO3"}, "method": "PAW at 520 eV. Each layer is relaxed in r²SCAN as a strained bulk crystal. Its band edges are those of a dielectric-dependent hybrid, which is PBE0 with its share of exact exchange set once to the inverse of the layer's electronic permittivity in r²SCAN. r²SCAN adds the shifts from a finer k-mesh and from spin–orbit coupling. The potentials at the atoms of an r²SCAN superlattice line up the two layers, whose middles are held while the interfaces relax, and the barriers are the mean of its two interfaces'.", "check_against_measurements": {"summary": "The barrier for holes was compared with five measured junctions (Schafranek et al., 2011; Treske et al., 2015; Baniecki et al., 2017; Kim et al., 2019; Hoffmann et al., 2026), which are too few for a verdict. Two of the five are photoemission values that their authors think 0.3 and 0.4 eV too small, and two more junctions were left out since laboratories disagree. Its mean error was 0.58 eV in a value, more than the measured values' mean size of 0.34 eV, and 0.43 eV in a change between two junctions, which beats predicting no change (0.73 eV) only through one of the five. Two barriers calculated as 1.1 eV were measured as 0.16 and 0.30 eV, and one calculated as −0.54 eV as 0.15 eV. HSE06, which hadn't been chosen beforehand, did better on the same five, with 0.37 eV in a value and 0.16 eV in a change. The barrier for electrons did worse than predicting no change, with a mean error of 1.2 eV on six junctions, whose values were derived from valence offsets and gaps, or from tunnelling fits that their authors call underestimates (Kim et al., 2017 and 2019; Cho et al., 2021). Alloys and the gaps are unchecked.", "properties": {"barrier for holes": {"bar": "missed, with too few cases, an error in a change of 0.43 eV, against a bar of 0.35 and 0.73 for predicting no change, and an error in a value of 0.58 eV, against a bar of 0.17", "least_change_taken_as_resolved": "0.75 eV"}}, "failed": {"barrier for electrons": "an error in a change of 0.83 eV, against a bar of 0.13 and 0.27 for predicting no change"}}, "no_result": "The superlattice has next to no gap in r²SCAN, so electrons cross between its layers, and its potential doesn't give the offsets.", "run_times": ["r²SCAN relaxation of a strained layer in the DFT code, 4 runs (20 atoms): 24 to 76 s each on 16 vCPUs (AMD EPYC, Intel Xeon).", "r²SCAN bands and permittivity of a strained layer in the DFT code, 2 runs (20 atoms): 67 to 112 s each on 16 vCPUs (AMD EPYC).", "r²SCAN relaxation of the superlattice (120 atoms): 200 s on 16 vCPUs (AMD EPYC)."]}